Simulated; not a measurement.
{"formula": "In2F3", "space_group": "C2/m", "property": "relaxed structure and formation energy", "method": {"name": "r²SCAN", "program": "dft", "known_error": "On oxides and halides in our tests, it missed measured formation enthalpies by 0.07 eV per atom and volumes by 1% on average. Its competing phases and elements may have used any of our builds. Put on one zero, their energies agreed within 0.13 meV per atom in nine of ten, but about one magnetic run in fifty ended in another state."}, "notes": ["A learned potential took the relaxation's first steps, and DFT finished it. No distortion of lower symmetry was looked for, except any that an order of spins or orbitals brings, so the crystal may be unstable against one.", "The hull is built from a list of measured and predicted phases of these elements, in the same method. Most of those were relaxed by a learned potential and then loosely by DFT, which in a few left the potential's cell as it was.", "A label such as In1 counts that element's sites, in the structure's order.", "The formation energy is relative to tetragonal In and F₂ molecules.", "Our list of phases has no other structure of this formula, so none was compared.", "The gap of a halide in r²SCAN is typically 25 to 35% too narrow, by our tests."], "values": {"formation_energy_eV_per_atom": -2.248, "energy_above_hull_meV_per_atom": 1, "cohesive_energy_eV_per_atom": 3.73, "band_gap_eV": 1.28, "gap_is_direct": false, "least_direct_gap_eV": 2.22, "density_g_per_cm3": 5.29, "volume_Å3_per_atom": 18.0, "magnetic_order": "none", "dimensions_of_bonding": 3, "is_polar": false, "nearest_neighbours_Å": {"In–F": 2.17}, "neighbours": {"In1": "5 F (1 at 2.17, 3 at 2.19 and 1 at 2.23 Å) and 1 In at 2.77 Å", "In2": "4 F (1 at 2.33, 1 at 2.53 and 2 at 2.55 Å) [InF₄, all to one side, with angles of 66, 69, 104 and 114°; 1 more F at 2.94 Å]", "F1": "3 In (1 at 2.17, 1 at 2.19 and 1 at 2.53 Å, the nearest two 109° apart)", "F2": "4 In (1 at 2.23, 1 at 2.33 and 2 at 2.55 Å)", "F3": "2 In at 2.19 Å (156° apart)"}, "lowest_mixture_of_other_formulas": [{"formula": "InF2", "space_group": "C2/c", "share_of_atoms": 0.9, "formation_energy_eV_per_atom": -2.498, "structure_is_from": "Alexandria"}, {"formula": "In", "share_of_atoms": 0.1}], "energy_above_that_mixture_meV_per_atom": 1}, "structure": {"cell": {"a": 15.227, "b": 4.276, "c": 5.999, "beta": 112.8}, "sites": [["In", "4i", 0.0349, 0, 0.2507], ["In", "4i", 0.2676, 0, 0.7979], ["F", "4i", 0.0874, 0, 0.6434], ["F", "4i", 0.1932, 0, 0.377], ["F", "4i", 0.438, 0, 0.6792]], "relaxed_in": "r²SCAN", "before_relaxation": {"source": "a calculated one from the Alexandria database", "space_group": "C2/m", "cell": {"a": 15.864, "b": 4.391, "c": 5.976, "beta": 111.97}, "sites": [["In", "4i", 0.0376, 0, 0.2524], ["In", "4i", 0.2692, 0, 0.7978], ["F", "4i", 0.0847, 0, 0.6451], ["F", "4i", 0.1906, 0, 0.3642], ["F", "4i", 0.4329, 0, 0.6959]]}}, "notes_on_the_results": {"notes": ["Through its 5 F, In1 shares edges with 2 In, and corners with 5 In (In–F–In 105 to 156°). Through its 4 F, In2 shares edges with 3 In, and corners with 5 In (In–F–In 105 to 145°).", "The relaxed crystal is itself among the listed phases, one from Alexandria.", "No moments survive from a start with parallel spins.", "The band gap is indirect, from the zone-boundary point k = (1, 0, 0) to the zone-boundary point k = (0, 0, 0.5). The least direct gap lies at a point near k = (0.92, 0, −0.08). Here k is in the reciprocal axes of the conventional cell."]}, "run_times": {"relaxation_and_ground_state": ["The learned potential PET-MAD, first guess at the structure, which DFT may not use (10 atoms): 18 s on 4 vCPUs (AMD EPYC).", "r²SCAN single point (10 atoms, 48 k-points, spin-polarised): 10 s on 4 vCPUs (AMD EPYC).", "r²SCAN relaxation (10 atoms, 48 k-points, 10 steps): 17 s on 4 vCPUs (AMD EPYC).", "r²SCAN relaxation (10 atoms, 243 k-points, 2 steps): 7 s on 16 vCPUs (AMD EPYC).", "r²SCAN single point with band energies, 2 runs (10 atoms, 48 k-points): 8 s (bands at 21 k-points) and 13 s (bands at 112 k-points) on 4 vCPUs (AMD EPYC).", "Together these used 6.3 vCPU-minutes."]}}